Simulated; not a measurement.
{"fragment": "F", "formula": "F", "covered_by": "O*, 6 in the cell, or 4.8 a nm²", "face": "tetragonal WSi₂(112)", "about": "Part of a network of reactions for the thermal atomic layer deposition of WSi2 on itself. The slab was cut from the crystal at rev-vdW-DF2's lattice (a = 3.226, c = 7.858 Å), and is 8.4 Å thick, with its lowest 57% of atoms held and Si outermost. In rev-vdW-DF2 it had the lowest surface energy of 19 endings of 9 low-index faces that aren't polar, each in its smallest cell, at chemical potentials midway between those of the film's equilibria with its two neighbouring solids. In rev-vdW-DF2's tests of this slab with Cl, CO and an adatom, a finer k-mesh than the energies' moved an energy of adsorption by up to 0.005 eV (0.3%), a wider cell (where the site was the same) by 0.04 eV (2.4%), and more held layers by 0.09 eV (5.5%), where the percentages are of those energies' mean size. Its outer atoms shift off their symmetric places, in patterns that lie within 0.02 eV a cell of one another. The film is taken to be this form of the crystal, though it may grow in another, or be amorphous.", "method": "Plane-wave PAW DFT in our DFT code. rev-vdW-DF2 made the structures and vibrations, from starts that learned potentials proposed, and r²SCAN+rVV10, optB88-vdW and RPBE are single points on those structures. optB88-vdW is close kin to rev-vdW-DF2, so their agreement shows little. RPBE has no dispersion, so it binds large fragments too weakly, to the slab and to each other. A star marks what is adsorbed. Energies are electronic, with no zero-point energy unless they say so. PET-MAD ran with D3 dispersion. The slab is W24Si60, with its lowest 48 atoms held, in a cell of 1.24 nm² by 22.5 Å, with a dipole correction. Its k-mesh is 2×2 shifted for structures and 3×3 for energies, which are extrapolated from a Gaussian smearing of 0.2 eV. Each energy had a search for lower electronic states. rev-vdW-DF2's also tested for a magnet, and the other methods have spin only where it found one. In a bond or a structure the slab's atoms are marked (s) and the layer's (l), and z is from the slab's highest atom under the layer alone. Atoms count as bonded within 1.22 times the sum of their covalent radii plus 0.1 Å, and hollows of different stacking aren't told apart. Wavenumbers are with the slab held still, so by the reduced mass the stretch of a bond to one of its atoms is too low, by up to about half where that atom is much the lighter. The layer is held still too, so the stretch of a heavy atom's bond to one of its light atoms can be several times too low. The layer's copies are spectators, and whatever the equation names is added to them. Every structure has that same count, which stay whole on the slab but are arranged anew, and its energy is taken against the layer alone, as its own search arranged it, which needn't be the lowest way. What is added can squeeze the spectators into the rest of a small cell, which can cost more than on a wide face at this coverage. Only a metal atom that is added, bare or in a complex, may bond to spectators, and not if one of its ligands is their like. Any other bond to one counts as another species, and so as another step. Whether such a layer would form, or last at a process's temperature, isn't tested here.", "the_layer_alone_in_rev-vdW-DF2": {"copies_by_their_bonds": {"O to 2 Si": 5, "O to 2 Si and 1 W": 1}}, "known_errors": ["Against 9 binding energies of H, O and small molecules on Ru, Rh and Ir, derived from measurements, the mean absolute error was 0.33 eV (29% of the mean size) in rev-vdW-DF2, 0.49 (43%) in r²SCAN+rVV10, 0.33 (29%) in optB88-vdW and 0.29 (25%) in RPBE. In rev-vdW-DF2, all of them were too strong. RPBE's error is mostly that of NH₃ and two alkanes, which it binds too weakly or not at all. In rev-vdW-DF2, 7 differences between them of over 0.2 eV (0.61 on average) were 25% off, and 100% had the right sign. So rev-vdW-DF2 missed our pass mark (0.2 eV and 25%, with differences under 50% off and 85% right in sign). Trends between faces are barely tested. No measured case had a halogen, a precursor or a large ligand, or was on Mo or a compound.", "That check is of clean faces. Among spectators only two values were checked, water's binding among O on Ru and CO's barrier to burning among O on Rh (with 0.44 of a layer, against the measured 0.5), and the mean absolute error was 0.18 eV (20% of the mean size) in rev-vdW-DF2, 0.33 (37%) in r²SCAN+rVV10, 0.18 (21%) in optB88-vdW and 0.27 (30%) in RPBE. These are too few for a pass.", "A lower arrangement may exist. A fragment that is no step's reactant has seldom had such a start.", "Of 161 random states and tops on covered faces, a search twice as long from another seed found one lower by over 0.1 eV for 29 (18%), by 1.12 eV at most, and only a higher one for 25. It found one for 1 of the 2 that had none.", "In 14 random cases with no spin in the narrower cells, VASP's r²SCAN+rVV10 gave the saddles' heights over their two ends within 0.008 eV of this program's on average (1.0% of their mean size), and 0.04 eV at worst."], "search": "The learned potential PET-MAD relaxed 124 starts, and then 64 changes to the lowest. Another learned potential relaxed the lowest again. DFT relaxed 2 of the proposed structures.", "reaction": "F(g) → F*", "its_energy_eV": {"covered": {"rev-vdW-DF2": -5.91, "r²SCAN+rVV10": -5.99, "optB88-vdW": -5.9, "RPBE": -5.35, "range": "0.64 eV, 11% of their mean size (0.09 eV without RPBE)", "signs": "agree"}, "clean": {"rev-vdW-DF2": -5.66, "r²SCAN+rVV10": -5.61, "optB88-vdW": -5.63, "RPBE": -5.26}}, "rise_from_the_clean_face_eV": {"rev-vdW-DF2": -0.25, "r²SCAN+rVV10": -0.39, "optB88-vdW": -0.27, "RPBE": -0.08, "range": "0.31 eV, 125% of their mean size (0.14 eV without RPBE)", "signs": "agree"}, "in_rev-vdW-DF2": {"bonded": "F to 1 Si", "bonded_on_the_clean_face": "F to 1 Si", "bonds_to_the_slab_Å": {"F1–Si(s)": [1.61]}, "bader_charge_e": -0.86, "work_function_eV": {"the_layer_alone": 5.0, "with_it": 5.1}, "to_the_nearest_spectators_Å": ["F1–O(l) 2.60", "F1–O(l) 2.60", "F1–O(l) 4.13"], "structure_Å": "F1 0.00 0.00 1.80; Si(s) -0.02 -0.50 0.27; O(l) -1.76 -0.75 0.04; O(l) 0.49 -2.11 0.37; O(l) 3.77 0.97 0.43"}, "notes_on_the_results": {"doubts": ["F*, with the layer, moves an atom of the slab by about 0.84 Å, so it doesn't simply lie on the face as that was cut."]}, "run_times": ["a search for a fragment's layers with the learned potential PET-MAD (113 atoms): 4,256 s on 16 vCPUs (AMD EPYC).", "anneals by molecular dynamics, and relaxations with a learned potential, and not DFT (90 atoms): 123 s on one shared H100.", "relaxations with a learned potential, and not DFT, 2 runs (90 to 91 atoms): 1 to 2 s each on one shared H100.", "rev-vdW-DF2 relaxation of a slab in our DFT code, 7 runs (90 to 91 atoms): 52 to 133 s each on 16 vCPUs (AMD EPYC, Intel Xeon).", "rev-vdW-DF2 single point on a slab in our DFT code, with a search for lower electronic states, 4 runs (90 to 91 atoms): 16 to 654 s each on 16 vCPUs (AMD EPYC, Intel Xeon).", "a search for a fragment's poses with the learned potential PET-MAD (85 atoms): 71 s on 16 vCPUs (AMD EPYC).", "a search for a fragment's poses among spectators with the learned potential PET-MAD (91 atoms): 348 s on 16 vCPUs (AMD EPYC).", "r²SCAN+rVV10 single point on a slab in our DFT code, with a search for lower electronic states, 2 runs (90 to 91 atoms): 144 to 251 s each on 16 vCPUs (Intel Xeon).", "optB88-vdW single point on a slab in our DFT code, with a search for lower electronic states, 2 runs (90 to 91 atoms): 47 s each on 16 vCPUs (AMD EPYC, Intel Xeon).", "RPBE single point on a slab in our DFT code, with a search for lower electronic states, 2 runs (90 to 91 atoms): 42 to 44 s each on 16 vCPUs (Intel Xeon).", "rev-vdW-DF2 force constants of an adsorbate by finite differences in our DFT code (91 atoms): 74 s on 16 vCPUs (AMD EPYC)."]}